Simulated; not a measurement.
{"formula": "Rb2Zn3PdF12", "space_group": "R-3m", "property": "refractive index and optical absorption", "method": {"name": "r²SCAN by independent particles, moved to HSE06's gap, without excitons, local fields, phonons or spin–orbit coupling", "program": "dft", "known_error": "In our tests on 54 crystals with direct gaps over 1.2 eV, it missed the refractive index measured below the gap by 3% on average, while Abbe numbers were about a quarter too high, and absorption near the edge was often only half the measured."}, "notes": ["If this gap lies between the filled and the empty d levels of Pd, excitations within that shell can absorb light far below it.", "The onsets share the error of HSE06's gap. We have no test on such crystals, and in our tests on nine compounds of Pd, Pt or Ir without moments, none an oxide, fluoride or chloride, HSE06 missed the measured gap by 0.3 eV on average, either way.", "Coordinates of k are in the reciprocal axes of the conventional cell.", "The remaining notes are on the crystal's structure and ground state.", "In our tests on compounds of Rh, Ir, Pd, Pt or Au with oxygen or a halogen, the gap in r²SCAN was typically 30 to 50% narrower than HSE06's, which may itself be too wide."], "caution": "Some of these results are doubtful; see the notes after them.", "values": {"refractive_index_at_long_wavelengths": 1.6, "electronic_permittivity": 2.57, "refractive_index_at_589_nm": 1.66, "refractive_index_at_589_nm_by_polarisation": {"across c": 1.65, "along c": 1.68}, "birefringence_at_long_wavelengths": 0.029, "birefringence_at_589_nm": 0.034, "abbe_number": null, "onset_of_direct_absorption_at_1_per_μm_eV": 2.8, "onset_above_band_gap_eV": 0.14, "onset_of_direct_absorption_at_10_per_μm_eV": 3.72, "direct_absorption_at_589_nm_per_μm": 0, "efficiency_of_an_ideal_solar_cell_0.5_μm_thick_by_direct_absorption_percent": 6.9}, "structure": {"cell": {"a": 7.228, "c": 18.707}, "sites": [["Rb", "6c", 0, 0, 0.3964], ["Zn", "9d", 0.5, 0, 0.5], ["Pd", "3a", 0, 0, 0], ["F", "18h", 0.1284, 0.8716, 0.9438], ["F", "18h", 0.1331, 0.8669, 0.191]], "relaxed_in": "r²SCAN", "starting_structure": "a calculated one from the Alexandria database"}, "ground_state": {"method": "r²SCAN", "program": "dft", "energy_above_hull_meV_per_atom": 50, "magnetic_order": "none"}, "notes_on_the_results": {"notes": ["Every transition is moved up by 1.56 eV, which makes the least direct gap 2.69 eV, as in HSE06. The band gap in HSE06 is 2.66 eV, and without phonons nothing is absorbed between the two.", "The transition across r²SCAN's least direct gap, at the zone-boundary point k = (0, 0, 1.5), is weak: its Kane energy 2|p|²/m is 0.03 eV, as a mean over polarisations (0.04 across c and 0.00 along c). That is summed over the 2 transitions within about 0.03 eV of the lowest. No transition at that point up to 3.0 eV higher has a mean Kane energy of 1 eV.", "Some polarisation reaches 1 per μm at 2.74 eV, and at 2.95 eV all of them do, a spread of 0.22 eV. By axis, it is first reached at 2.74 eV across c and 2.95 eV along c.", "Up to 10 eV, the mean ε₂, smoothed by 0.1 eV, has 5 peaks, of which the lowest in energy and the most prominent are 1.1 at 3.8 eV, 3.0 at 4.5 eV, 2.3 at 6.2 eV and 2.1 at 8.3 eV.", "The mean index rises by 0.0597 from 656 to 486 nm, for an Abbe number of 11.0, which doesn't count, since the crystal absorbs at or near those wavelengths.", "Sunlight (AM1.5G) offers 4.4 mA/cm² above the band gap of 2.66 eV, of which a film 500 nm thick on a mirror, with no reflection at its front, absorbs 3.2. With only the radiative loss of a perfect absorber with that gap, a film's efficiency would be 6.9%. That is as uncertain as the absorption near the edge.", "The shift exceeds the gap that it corrects, so the strength of the absorption near the edge is uncertain."]}, "run_times": {"this_property": ["HSE06 single point with band energies (18 atoms, 4×4×4 k-mesh, bands at 1 k-point): 51 s on 16 vCPUs (Intel Xeon).", "r²SCAN single point with independent-particle optics (18 atoms, 4×4×4 k-mesh, 142 bands, k·p interpolation between the k-points): 70 s on 4 vCPUs (Intel Xeon).", "r²SCAN single point with independent-particle optics (18 atoms, 4×4×4 k-mesh, 1 k-point for the optics, 29 empty bands): 22 s on 4 vCPUs (Intel Xeon).", "Together these used 20 vCPU-minutes."]}}